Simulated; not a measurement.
{"formula": "Na2Ta4O11", "space_group": "R-3c", "property": "relaxed structure and ground state", "method": {"name": "PBE", "program": "VASP 6.6.1", "in_general": "The crystal is relaxed with density functional theory in VASP, a plane-wave PAW code, using PBE, a GGA functional, with spin. DFT starts from a learned potential's guess (PET-MAD or PET-OMat) where that lies near the starting structure, and from the starting structure too where the guess goes far. A few collinear magnetic orders are tried wherever a moment survives, and the relaxation keeps the starting symmetry unless such an order lowers it. All this is at 0 K, for perfectly ordered crystals, without zero-point energy, spin–orbit coupling, a Hubbard U or long-range dispersion forces. VASP gives the energies, forces and stresses, and our own optimiser moves the atoms and the cell, with the stress corrected for the finite cutoff."}, "values": {"volume_Å3_per_atom": 12.34, "density_g_per_cm3": 7.48, "formation_energy_eV_per_atom": -2.733, "band_gap_eV": 3.51, "least_direct_gap_eV": 3.61, "magnetic_order": "none"}, "structure": {"cell": {"a": 6.268, "c": 37}, "sites": [["Na", "12c", 0, 0, 0.1655], ["Ta", "6b", 0, 0, 0], ["Ta", "18e", 0.3625, 0, 0.25], ["O", "12c", 0, 0, 0.0939], ["O", "18e", 0.7532, 0, 0.25], ["O", "36f", 0.0316, 0.2765, 0.5308]], "relaxed_in": "PBE", "starting_structure": "a measured one from the Crystallography Open Database", "before_relaxation": {"space_group": "R-3c", "cell": {"a": 6.198, "c": 36.56}, "sites": [["Na", "12c", 0, 0, 0.1676], ["Ta", "6b", 0, 0, 0], ["Ta", "18e", 0.3661, 0, 0.25], ["O", "12c", 0, 0, 0.0939], ["O", "18e", 0.75, 0, 0.25], ["O", "36f", 0.0327, 0.2723, 0.5309]]}}, "measured": ["Measured at 293 K: a = 6.198 Å and c = 36.560 Å (Revue de Chimie Minerale 22, 817, 1985; COD 1518102). The relaxed volume is 3.5% larger. In the measured cell, the relaxed fractional coordinates put every atom within 0.08 Å of its measured place."], "notes_on_the_results": {"notes": ["Relaxed Na₂Ta₄O₁₁: space group R-3c, 34 atoms in the primitive cell, 12.34 Å³ per atom, 7.48 g/cm³", "Neighbours: Na has 7 O (3 at 2.48, 1 at 2.65 and 3 at 2.75 Å). Ta1 has 6 O at 2.00 Å [TaO₆ octahedron]. Ta2 has 7 O (6 at 1.98 to 2.04 and 1 at 2.45 Å) [TaO₇ pentagonal bipyramid]. O1 has 3 Ta at 2.04 Å and 1 Na at 2.65 Å. O2 has 3 Ta (2 at 2.01 and 1 at 2.45 Å, the nearest two 156° apart). O3 has 2 Ta at 1.98 and 2.00 Å (135° apart) and 2 Na at 2.48 and 2.75 Å. The shortest Ta–Ta distance is 3.47 Å, Na–Ta 3.62 Å and Na–Na 3.62 Å.", "Formation energy: −2.733 eV per atom, from bcc Na (space group Im-3m), bcc Ta (space group Im-3m) and O₂ molecules.", "Magnetism: no moments survive from a start with parallel spins.", "Band gap (PBE): 3.51 eV, indirect, from Γ to the zone-boundary point k = (0, 0.5, 1). The least direct gap is 3.61 eV, at the zone-boundary point k = (0, 0.5, 1). Here k is in the reciprocal axes of the conventional cell."]}, "run_times": {"this_calculation": ["The learned potential PET-MAD, first guess at the structure, which DFT may not use (34 atoms): 15 s on 4 vCPUs (AMD EPYC).", "VASP, PBE single point, 2 runs (34 atoms): 2.7 min (50 k-points) and 6.1 min (16 k-points, spin-polarised, light settings) on 32 vCPUs (AMD EPYC).", "The learned potential PET-OMat, finite-difference Hessian to precondition DFT's relaxation (34 atoms): 10 s on 4 vCPUs (Intel Xeon).", "VASP, PBE relaxation (34 atoms, 16 k-points, 3 steps): 5.3 min on 32 vCPUs (AMD EPYC).", "VASP, PBE single point with band energies (34 atoms, 32 k-points, bands at 72 k-points): 8.3 min on 32 vCPUs (AMD EPYC).", "Together these used 12 vCPU-hours."]}}